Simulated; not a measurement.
{"formula": "Ca2Au3Ga4", "space_group": "Cmce", "property": "optical response and colour of a metal", "method": {"name": "r²SCAN", "program": "dft", "known_error": "In our tests on 21 metals, its reflectance near 633 nm missed the measured one by 4 percentage points in the median, but by 19 to 28 in copper, TiN and AuAl₂, and in an earlier test by 38 in VN."}, "notes": ["The spectrum is that of independent particles, without local fields or spin–orbit coupling. The free electrons' damping isn't calculated, but taken as 0.1 eV. The transitions between bands are smeared by 0.1 eV, and their lifetimes, which would smooth peaks and dips, are left out.", "A reflectance is a flat surface's at normal incidence, and the colour is that of its mirror reflection in daylight. They and ε are means over polarisations. The film is free-standing and has that mean ε, and the sunlight is AM1.5G. The sphere is far smaller than the wavelength, and a value for a range is a mean over photon energy.", "r²SCAN puts the filled d bands of Au too high, so any transitions from them begin too low, in a true metal by some tenths of an eV.", "The lowest plasmon is taken as the first energy at which ε₁ rises through zero with an ε₂ under 2, or under 5 if that zero is sharp. The strongest peak of energy loss can lie far higher. Over 8 eV ε₁ often grazes zero, so the plasmon can be many eV wide, and another zero could have counted. Its energy hasn't been tested against measurement."], "structure": {"cell": {"a": 5.823, "b": 15.615, "c": 7.787}, "sites": [["Ca", "8f", 0, 0.1067, 0.4047], ["Au", "4a", 0, 0, 0], ["Au", "8e", 0.25, 0.2677, 0.25], ["Ga", "8e", 0.25, 0.4353, 0.25], ["Ga", "8f", 0, 0.1782, 0.0164]], "relaxed_in": "r²SCAN", "starting_structure": "a calculated one from the Alexandria database"}, "values": {"unscreened_plasma_energy_of_free_electrons_eV": 4.27, "least_unscreened_plasma_energy_over_polarisations_eV": 3.68, "polarisation_of_plasmon_and_onset": "along a", "lowest_plasmon_eV": 12.58, "interband_onset_eV": null, "reflectance_percent": {"450 nm": 65, "550 nm": 70, "633 nm": 72, "650 nm": 72}, "permittivity_at_633_nm": {"ε1": -15, "ε2": 17}, "interband_ε2": {"0.5 eV": 137, "0.75 eV": 72, "1 eV": 47, "1.25 eV": 38, "1.5 eV": 27, "2 eV": 16, "3 eV": 7.4, "5 eV": 5.5}, "plasmonic_quality_−ε1/ε2_at_633_nm": 0.89, "colour_CIELAB": {"L*": 87, "a*": 0, "b*": 4, "C*": 4}, "sunlight_absorbed_by_an_opaque_piece_percent": 27, "daylight_through_a_10_nm_film_percent": 26, "width_of_hyperbolic_range_eV": 0.0, "absorption_of_a_small_sphere_in_water_um2_per_um3": {"400 to 700 nm": 19, "700 to 1350 nm": 3.3}, "mean_interband_ε2_from_800_to_2500_nm": 57}, "ground_state": {"method": "r²SCAN", "program": "dft", "energy_above_hull_meV_per_atom": 85, "magnetic_order": "none"}, "notes_on_the_results": {"notes": ["The free electrons' plasma energy is 4.27 eV (4.8 along a, 3.7 along b and 4.2 along c). The plasmon is given for light polarised along a, where the crystal conducts best. With the transitions between bands, the lowest plasmon lies at 12.58 eV, where that polarisation's ε₁ rises through zero and ε₂, with the free electrons' part, is 0.94.", "For light polarised along a, the ε₂ of the transitions between bands is already over 1 at 0.3 eV, the lowest energy that is looked at, so no onset is given. A clear window, in which it stays under 1 just above the plasmon, is looked for only where the plasmon lies under 5 eV.", "At 633 nm, depending on the polarisation, it reflects 72% along a, 69% along b and 74% along c, a contrast of 5 points.", "The absorption of a small sphere of it in water has no strong, clear peak between 0.5 and 5 eV, but rises to 83 μm² per μm³ by 5 eV. The sphere's plasmon needs ε₁ near −3.5 and a small ε₂."]}, "run_times": {"this_property": ["r²SCAN single point with independent-particle optics (18 atoms, 160 k-points, 80-point k-mesh for the optics, 254 bands, k·p interpolation between the k-points): 80 s on 16 vCPUs (Intel Xeon)."]}}